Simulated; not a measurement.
{"formula": "Sr2Pd3AuBi4", "space_group": "P-4m2", "property": "Bader charges", "method": {"name": "r²SCAN+rVV10, with Bader's analysis of the density", "program": "our DFT code", "known_error": "In our tests on over 100 crystals, our DFT code's and VASP's mean charges of an element differed by 0.01 e in the median, and by about 0.3 e at most, in perchlorates, where our DFT code's match a calculation with all the electrons."}, "notes": ["Sites are numbered by element in the order of the structure's list, and are given only where an element's atoms differ by 0.05 e or more.", "A Bader charge is not an oxidation state: in a salt it's usually smaller, and in an alloy it also counts how the atoms share the space.", "Our own script averages the atoms' charges, and gives any maximum of the density on a bond between two like atoms of a non-metal or metalloid to those atoms.", "Electrons between the atoms, as in an electride, count as an atom's unless the density has a maximum there.", "The values leave out spin–orbit coupling."], "structure": {"cell": {"a": 4.827, "c": 11.018}, "sites": [["Sr", "2g", 0, 0.5, 0.2367], ["Pd", "1a", 0, 0, 0], ["Pd", "2g", 0, 0.5, 0.6247], ["Au", "1b", 0.5, 0.5, 0], ["Bi", "1c", 0.5, 0.5, 0.5], ["Bi", "1d", 0, 0, 0.5], ["Bi", "2g", 0, 0.5, 0.8675]], "relaxed_in": "r²SCAN+rVV10", "starting_structure": "a calculated one from the Alexandria database"}, "values": {"mean_charges_e": {"Sr": 1.44, "Pd": -0.69, "Au": -0.74, "Bi": -0.02}, "charges_of_unlike_sites_e": {"Pd1": -0.56, "Pd2": -0.75, "Bi1": 0.02, "Bi2": 0.03, "Bi3": -0.06}, "mean_basin_volumes_Å3": {"Sr": 20.8, "Pd": 24.2, "Au": 26.5, "Bi": 29.0}}, "ground_state": {"method": "r²SCAN+rVV10", "program": "our DFT code", "energy_above_hull_meV_per_atom": 41, "magnetic_order": "none"}, "run_times": {"this_property": ["Our DFT code, r²SCAN+rVV10 single point with Bader charges (10 atoms, 384 k-points): 47 s on 4 vCPUs (AMD EPYC)."]}}